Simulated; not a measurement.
{"formula": "Ba2RhPt", "space_group": "R3m", "property": "phonon-limited electrical resistivity", "method": {"name": "An attempt at harmonic phonons and their coupling to each spin's electrons by linear response in PBEsol, without spin–orbit coupling", "program": "dft", "known_error": "It leaves out magnons and disorder of the spins, and in our tests it gave 0.24 to 0.79 times the measured resistivities of seven magnets that are ordered at 300 K, and Fe's current a polarisation of 21%, against 77% measured in a film (arXiv:2412.20531)."}, "notes": ["The second relaxation and the linear response have no dispersion forces.", "It's in PBEsol since we don't run r²SCAN's linear response on magnets.", "The remaining notes are on the crystal's structure and ground state.", "r²SCAN+rVV10 can give a metal moments that are too large, or that the real one lacks, and can choose the wrong order."], "caution": "The crystal's structure or ground state is in some doubt; see the notes after the results.", "values": {"resistivity_300K_microohm_cm": null}, "structure": {"cell": {"a": 4.457, "c": 25.316}, "sites": [["Ba", "3a", 0, 0, 0], ["Ba", "3a", 0, 0, 0.1595], ["Rh", "3a", 0, 0, 0.413], ["Pt", "3a", 0, 0, 0.7465]], "relaxed_in": "r²SCAN+rVV10", "starting_structure": "a calculated one from the Alexandria database"}, "ground_state": {"method": "r²SCAN+rVV10", "program": "dft", "energy_above_hull_meV_per_atom": 22, "magnetic_order": "ferromagnetic", "kind_of_order_is_decided_in_this_method": false}, "notes_on_the_results": {"notes": ["No value is given. Its moments change by 100% with the smearing and k-points of the linear response, so they are too fragile for it. For the linear response, the crystal was first relaxed again in PBEsol, where its volume is 1.1% smaller. The moments within its atoms' spheres are 30% below the ground state's, and its net moment is 0.48 μB per formula unit, against the ground state's 0.62.", "The remaining notes are on the crystal's structure and ground state.", "The crystal's relaxation began in space group Cm with 4 atoms in the primitive cell, and ended within 0.03 Å of the higher symmetry of space group R3m.", "The magnetic order is undecided, since no order with opposed spins was tried."]}, "run_times": {"this_property": ["PBEsol single point (4 atoms, 64 k-points, spin-polarised): 16 s on 4 vCPUs (Intel Xeon).", "PBEsol relaxation, 2 runs (4 atoms, spin-polarised, 6 steps): 36 s (288 k-points) and 3.9 min (1,575 k-points) on 16 vCPUs (Intel Xeon).", "PBEsol DFPT electron–phonon coupling with its ground state and Boltzmann resistivity, stopped early after an imaginary phonon (4 atoms, 405 k-points, 15-point q-mesh, spin-polarised): 46 min on 60 vCPUs (Intel Xeon).", "Together these used 47 vCPU-hours."]}}